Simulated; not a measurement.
{"formula": "TbGa2", "space_group": "P6/mmm", "property": "orbital make-up of the electronic states", "method": {"name": "r²SCAN, with Löwdin's projections of the states", "program": "our DFT code", "known_error": "In our tests on 61 crystals, our DFT code and VASP agreed within 0.05 eV on a centre and 1 point on a share nine times in ten, but another choice of orbitals often changes a share by 10 to 60% of itself, and typically moves a centre by 0.1 eV, or by 0.3 for an early metal's d and 0.7 for a metal's p."}, "notes": ["Our DFT code projects the states on free atoms' orbitals, made orthogonal by Löwdin's method, and our own script averages over energy, so counts and shares are approximate.", "A shell's centre is the mean energy of the middle 80% of its filled states, over all its element's atoms, and its marks are the means around their 10% and 90% points. Its count includes its share of the bonds, so a formally empty shell has one too.", "Energies are from the Fermi level, and states are counted down to −17 eV. A shell may have gaps between its marks, so its centre is a mean and needn't be a level. Weight in a distant band can pull a mark far out, and the centre too.", "Densities of states are of both spins, and are converged to about 5%, except beside narrow peaks and in dips. Those at the Fermi level are averaged over about 0.1 eV, so beside a steep edge they take in its tail.", "The rest of the states lies in shells that aren't named, such as most elements' outer s, or in no orbital, as between the atoms. Most metals' empty p shells aren't projected on, so their neighbours' counts and shares take in part of that weight.", "The d shell of Tb is wide enough to take in part of the neighbours' states, so its weight in the filled states and at the Fermi level can be too high.", "The remaining notes are on the crystal's structure and ground state.", "Tb is calculated as trivalent, with its 4f electrons held in the core, so their moment and levels are left out. Its PAW file is pslibrary's, regenerated with an added f projector that was set by agreement with VASP."], "structure": {"cell": {"a": 4.178, "c": 4.134}, "sites": [["Tb", "1a", 0, 0, 0], ["Ga", "2d", "1/3", "2/3", 0.5]], "relaxed_in": "r²SCAN", "starting_structure": "a measured one from the Crystallography Open Database"}, "values": {"filled_shells": {"Tb 5d": {"electrons_per_atom": 2.0, "centre_eV": -2.04, "lower_mark_eV": -7.0, "upper_mark_eV": -0.3}, "Ga 4s": {"electrons_per_atom": 0.9, "centre_eV": -7.24, "lower_mark_eV": -9.5, "upper_mark_eV": -3.5}, "Ga 4p": {"electrons_per_atom": 2.3, "centre_eV": -2.82, "lower_mark_eV": -7.3, "upper_mark_eV": -0.7}}, "states_at_the_fermi_level_per_eV_per_atom": 0.36, "mean_states_per_eV_per_atom_in_ranges_from_the_fermi_level": {"−1.5 to 0 eV": 0.57, "−0.3 to 0 eV": 0.36, "0 to 0.3 eV": 0.35, "0 to 1.5 eV": 0.23}, "shares_at_the_fermi_level_percent": {"Tb 5d": 65, "Ga 4p": 30, "Ga 4s": 2, "the rest": 3}, "states_at_the_fermi_level_per_eV_per_atom_of_its_element": {"Tb 5d": 0.7, "Ga 4s": 0.011, "Ga 4p": 0.16}}, "ground_state": {"method": "r²SCAN", "program": "our DFT code", "energy_above_hull_meV_per_atom": 0, "magnetic_order_without_4f_moments": "none"}, "notes_on_the_results": {"notes": ["Within 1.5 eV of the Fermi level the density of states, per eV and atom and averaged over about 0.1 eV, is highest (0.74) at −0.75 eV. It stays above half of that from −2.98 to −0.18 eV. Within 1.5 eV of the Fermi level it is lowest (0.072) at +1.35 eV."]}, "run_times": {"this_property": ["Our DFT code, r²SCAN single point with density of states (3 atoms, 900 k-points, 5,184-point k-mesh for the density of states): 10 s on 4 vCPUs (AMD EPYC)."]}}